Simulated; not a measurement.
{"formula": "LaMgCoGa2", "space_group": "P4/mmm", "property": "optical response and colour of a metal", "method": {"name": "r²SCAN", "program": "dft", "known_error": "In our tests on 21 metals, its reflectance near 633 nm missed the measured one by 4 percentage points in the median, but by 19 to 28 in copper, TiN and AuAl₂, and in an earlier test by 38 in VN."}, "notes": ["The spectrum is that of independent particles, without local fields or spin–orbit coupling. The free electrons' damping isn't calculated, but taken as 0.1 eV. The transitions between bands are smeared by 0.1 eV, and their lifetimes, which would smooth peaks and dips, are left out.", "A reflectance is a flat surface's at normal incidence, and the colour is that of its mirror reflection in daylight. They and ε are means over polarisations. The film is free-standing and has that mean ε, and the sunlight is AM1.5G. The sphere is far smaller than the wavelength, and a value for a range is a mean over photon energy.", "These are the figures of the magnetic order that is given, and can change much with that order. The plasma energy and colour can be far off if the moments are false. r²SCAN misplaces the f levels of La, so the transitions from or to them are unreliable.", "The lowest plasmon is taken as the first energy at which ε₁ rises through zero with an ε₂ under 2, or under 5 if that zero is sharp. The strongest peak of energy loss can lie far higher. Over 8 eV ε₁ often grazes zero, so the plasmon can be many eV wide, and another zero could have counted. Its energy hasn't been tested against measurement.", "The remaining notes are on the crystal's structure and ground state.", "r²SCAN puts the magnetic metals Cr, Fe and Co too low in energy beside many of their compounds, so one that has been made can seem unstable, most of all where that element is among its competing phases."], "caution": "The crystal's structure or ground state is in some doubt; see the notes after the results.", "structure": {"cell": {"a": 4.605, "c": 4.724}, "sites": [["La", "1a", 0, 0, 0], ["Mg", "1c", 0.5, 0.5, 0], ["Co", "1d", 0.5, 0.5, 0.5], ["Ga", "2e", 0, 0.5, 0.5]], "relaxed_in": "r²SCAN", "starting_structure": "a calculated one from the Alexandria database"}, "values": {"unscreened_plasma_energy_of_free_electrons_eV": 1.72, "least_unscreened_plasma_energy_over_polarisations_eV": 1.55, "polarisation_of_plasmon_and_onset": "across c", "lowest_plasmon_eV": 13.1, "interband_onset_eV": null, "reflectance_percent": {"450 nm": 49, "550 nm": 50, "633 nm": 50, "650 nm": 50}, "permittivity_at_633_nm": {"ε1": 7.2, "ε2": 20}, "interband_ε2": {"0.5 eV": 23, "0.75 eV": 32, "1 eV": 27, "1.25 eV": 26, "1.5 eV": 19, "2 eV": 20, "3 eV": 18, "5 eV": 7.8}, "colour_CIELAB": {"L*": 76, "a*": 0, "b*": 1, "C*": 1}, "sunlight_absorbed_by_an_opaque_piece_percent": 49, "daylight_through_a_10_nm_film_percent": 24, "width_of_hyperbolic_range_eV": 0.0, "absorption_of_a_small_sphere_in_water_um2_per_um3": {"400 to 700 nm": 12, "700 to 1350 nm": 4.7}, "mean_interband_ε2_from_800_to_2500_nm": 26}, "ground_state": {"method": "r²SCAN", "program": "dft", "energy_above_hull_meV_per_atom": 147, "magnetic_order": "antiferromagnetic"}, "notes_on_the_results": {"notes": ["The free electrons' plasma energy is 1.72 eV (1.8 across c and 1.6 along c). The plasmon is given for light polarised across c, where the crystal conducts best. That polarisation's ε₁ first rises through zero at 0.25 eV, but with an ε₂ of 51 that is too damped to count as a plasmon. The lowest zero that is sharp, or has little loss, is the plasmon at 13.10 eV.", "Up to 8 eV, the mean ε₂ of the transitions between bands has a local peak of 32 at 0.8 eV. For light polarised across c, the ε₂ of the transitions between bands is already over 1 at 0.3 eV, the lowest energy that is looked at, so no onset is given. A clear window, in which it stays under 1 just above the plasmon, is looked for only where the plasmon lies under 5 eV.", "At 633 nm, depending on the polarisation, it reflects 46% across c and 56% along c, a contrast of 10 points.", "The absorption of a small sphere of it in water has no strong, clear peak between 0.5 and 5 eV, but rises to 66 μm² per μm³ by 5 eV. The sphere's plasmon needs ε₁ near −3.5 and a small ε₂.", "From 2.04 eV to 2.52 eV, ε₁ is negative for one polarisation and positive for another, and that is the widest of several such stretches. But to count as hyperbolic it has to be larger in size than ε₂ in both, and no such range is 0.05 eV wide. Within that stretch it comes nearest at 2.20 eV, where ε is 9.5 + 19i across c and −1.6 + 18i along c.", "The remaining notes are on the crystal's structure and ground state.", "Only some starts reach its moments, and DFT often gives such a metal moments that the real one lacks, so this one's may not be real."]}, "run_times": {"this_property": ["r²SCAN single point with independent-particle optics (10 atoms, 432 k-points, 157 bands, k·p interpolation between the k-points, spin-polarised): 76 s on 16 vCPUs (AMD EPYC)."]}}